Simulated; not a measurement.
{"step": "Mo(acac)3* → Mo(acac)2* + acac*", "covered_by": "Si*, 20 in the cell, or 11.4 a nm²", "abbreviations": {"acac": "acetylacetonate, C5H7O2"}, "face": "Mo(110)", "about": "Part of a network of reactions for the thermal atomic layer deposition of Mo on itself. The slab was cut from the crystal at rev-vdW-DF2's lattice (a = 3.149 Å), and is 6.7 Å thick, with its lowest 50% of atoms held. In rev-vdW-DF2's tests of this slab with Cl, CO and an adatom, a finer k-mesh than the energies' moved an energy of adsorption by up to 0.03 eV (1.5%), a wider cell (where the site was the same) by 0.02 eV (0.8%), and more held layers by 0.02 eV (0.9%), where the percentages are of those energies' mean size. ", "method": "Plane-wave PAW DFT in our DFT code. rev-vdW-DF2 made the structures and vibrations, from starts that learned potentials proposed, and r²SCAN+rVV10, optB88-vdW and RPBE are single points on those structures. optB88-vdW is close kin to rev-vdW-DF2, so their agreement shows little. RPBE has no dispersion, so it binds large fragments too weakly, to the slab and to each other. A star marks what is adsorbed. Energies are electronic, with no zero-point energy unless they say so. PET-MAD ran with D3 dispersion. The slab is Mo100, with its lowest 50 atoms held, in a cell of 1.75 nm² by 32.5 Å, with a dipole correction. Its k-mesh is 2×2 shifted for structures and 3×3 for energies, which are extrapolated from a Gaussian smearing of 0.2 eV. Each energy had a search for lower electronic states. rev-vdW-DF2's also tested for a magnet, and the other methods have spin only where it found one. In a bond or a structure the slab's atoms are marked (s) and the layer's (l), and z is from the slab's highest atom under the layer alone. Atoms count as bonded within 1.22 times the sum of their covalent radii plus 0.1 Å, and hollows of different stacking aren't told apart. Wavenumbers are with the slab held still, so by the reduced mass the stretch of a bond to one of its atoms is too low, by up to about half where that atom is much the lighter. The layer is held still too, so the stretch of a heavy atom's bond to one of its light atoms can be several times too low. The layer serves as the surface. Its atoms stay near their places in the lowest arrangement found in which all touch the slab, and none of the slab's moves by over about 1.8 Å. Each energy is taken against that layer alone. Whatever the equation names is added to the whole layer. Whether such a layer would form, or last at a process's temperature, isn't tested here. Each reactant and product is at its lowest found, in a cell of its own with the whole layer. But Mo(acac)3* was sought by landing the free molecule, so a lower form may lie behind a barrier. A path may pass through such a form, and the values still count from the given one.", "the_layer_alone_in_rev-vdW-DF2": {"copies_by_their_bonds": {"Si to 3 Mo": 12, "Si to 4 Mo": 8}, "contacts_of_bonding_length_between_copies": {"Si–Si": 28}}, "search": "The learned potential PET-MAD began 64 scans, and refined the lowest. Another search began from a low pose of Mo(acac)3* that DFT had relaxed. DFT tried only the lowest few paths, and a lower one may exist. Moves between sites are taken to be faster than the step.", "known_errors": ["Against 15 barriers of small molecules on Ru, Rh, Ir and NiAl, derived from measurements (three are those of functionals that match molecular beams, one of them RPBE), the mean absolute error was 0.41 eV (46% of the mean size) in rev-vdW-DF2, 0.50 (55%) in r²SCAN+rVV10, 0.35 (39%) in optB88-vdW and 0.16 (18%) in RPBE. On average rev-vdW-DF2 put the 7 from the gas 0.56 eV (77%) too low, the 5 splittings on the surface 0.29 eV (31%) too low and the 3 recombinations 0.28 eV (22%) too high. In rev-vdW-DF2, 29 differences between them of over 0.2 eV (0.87 on average) were 58% off, and 86% had the right sign. So rev-vdW-DF2 missed our pass mark (0.2 eV and 25%, with differences under 50% off and 85% right in sign). RPBE met it. Trends between faces are barely tested. No measured case had a halogen, a precursor or a large ligand, or was on Mo or a silicide.", "In all 26 whole reactions that were checked against tabulated enthalpies (of metal halides, carbonyls and RuO₄), all four methods put the way from the gaseous precursor to the film too far uphill, by a mean 1.6 to 1.9 eV a molecule (47% to 57% of the mean size). Their spread doesn't show this error, and how it's shared among the steps is unknown.", "That check is of clean faces. Among spectators only two values were checked, water's binding among O on Ru and CO's barrier to burning among O on Rh (with 0.44 of a layer, against the measured 0.5), and the mean absolute error was 0.18 eV (20% of the mean size) in rev-vdW-DF2, 0.33 (37%) in r²SCAN+rVV10, 0.18 (21%) in optB88-vdW and 0.27 (30%) in RPBE. These are too few for a pass.", "A lower arrangement may exist. A fragment that is no step's reactant has seldom had such a start.", "Of 161 random states and tops on covered faces, a search twice as long from another seed found one lower by over 0.1 eV for 29 (18%), by 1.12 eV at most, and only a higher one for 25. It found one for 1 of the 2 that had none.", "In 14 random cases with no spin in the narrower cells, VASP's r²SCAN+rVV10 gave the saddles' heights over their two ends within 0.008 eV of this program's on average (1.0% of their mean size), and 0.04 eV at worst."], "outcome": "On the lowest proposed path DFT couldn't converge this step's saddle, so the barrier is only an estimate, which may be too high or too low. The top is no stationary point: DFT relaxed it with its reacting coordinates held where PET-MAD's path was highest, and with springs on any other bond within the adsorbate that was about to part. Its distances from the slab were held too, as a first relaxation slid away from that point or was otherwise unsound. ", "top_above_the_reactants_eV": {"clean": {"rev-vdW-DF2": 1.02, "r²SCAN+rVV10": 1.27, "optB88-vdW": 0.94, "RPBE": 1.58}}, "top_above_the_free_molecule_eV": {"clean": {"rev-vdW-DF2": -5.81, "r²SCAN+rVV10": -6.01, "optB88-vdW": -5.56, "RPBE": -0.41}}, "in_rev-vdW-DF2": {"apart": {"Mo(acac)3*": "C to 1 Si (×2); O to 1 Si"}, "at_the_top": {"bonds_to_the_slab_Å": {"Mo1–Si(l)": [2.52, 2.6, 2.67], "C22–Si(l)": [1.97], "C24–Si(l)": [1.97], "O29–Si(l)": [1.77]}, "own_bonds_Å": {"C2–C6": 1.5, "Mo1–O7": 2.07, "C6–O7": 1.29, "C6–C8": 1.39, "C8–C10": 1.4, "C10–C11": 1.5, "Mo1–O15": 2.07, "C10–O15": 1.29, "C16–C20": 1.5, "Mo1–O21": 2.16, "C20–O21": 1.26, "C20–C22": 1.48, "C22–C24": 1.55, "C24–C25": 1.52, "Mo1–O29": 2.2, "C24–O29": 1.46, "C30–C34": 1.52, "C34–O35": 1.25, "C34–C36": 1.44, "C36–C38": 1.4, "C38–C39": 1.51, "Mo1–O43": 2.25, "C38–O43": 1.3}, "bader_charge_e": -1.74, "bader_charges_e": {"Mo1": 1.57, "C2": 0.02, "O7": -1.12, "C8": -0.03, "C10": 0.75, "C11": 0.01, "O15": -1.12, "C16": -0.0, "C20": 0.83, "O21": -1.12, "C22": -0.57, "C24": -0.11, "C25": 0.03, "O29": -1.28, "C30": -0.01, "C34": 0.88, "O35": -1.14, "C36": -0.09, "C38": 0.71, "C39": 0.01, "O43": -1.17}, "work_function_eV": {"the_layer_alone": 5.12, "with_it": 3.86}, "moment_of_the_cell_μB": 1.29}}, "notes": ["Mo(acac)3* is bound differently on the clean face (Mo to 4 Mo; H to 1 Mo (×3); C to 2 Mo; O to 1 Mo (×5); C to 1 Mo (×5); C to 3 Mo (×2)), so the two faces' values are of unlike states.", "Mo(acac)3* is taken as it lands from the gas, with no full bond from its Mo to the slab. A form with one may be much lower, and may be the one in which it lands on another face.", "The two faces' tops are bound in unlike ways, so their difference includes a change of path.", "In RPBE the reactant lies above the free molecule at this structure, so barriers and rates from that state mean little there."], "run_times": ["a search for a fragment's layers with the learned potential PET-MAD (137 atoms): 3,176 s on 16 vCPUs (AMD EPYC).", "anneals by molecular dynamics, and relaxations with a learned potential, and not DFT (120 atoms): 84 s on one shared H100.", "relaxations with a learned potential, and not DFT (120 atoms): 1 s on one shared H100.", "rev-vdW-DF2 relaxation of a slab in our DFT code, 5 runs (120 atoms): 150 to 376 s each on 16 vCPUs (AMD EPYC, AMD EPYC 9755, Intel Xeon).", "rev-vdW-DF2 single point on a slab in our DFT code, with a search for lower electronic states, 2 runs (120 atoms): 103 to 469 s each on 16 vCPUs (AMD EPYC).", "a search for a fragment's poses with the learned potential PET-MAD (163 atoms): 2,296 s on 16 vCPUs (AMD EPYC).", "a search for a step's saddles with the learned potential PET-MAD, 2 runs (163 atoms): 6,955 to 7,992 s each on 16 vCPUs (AMD EPYC, Intel Xeon).", "a run of our DFT code that needed more memory, 3 runs (120 to 163 atoms): 207 to 2,399 s each on 16 vCPUs (AMD EPYC, Intel Xeon).", "rev-vdW-DF2 search for a saddle and its ends in our DFT code, with the learned potential PET-MAD choosing the steps, 2 runs (163 atoms): 11,267 to 14,223 s each on 32 vCPUs (AMD EPYC).", "rev-vdW-DF2 single point on a slab in our DFT code, with a search for lower electronic states, 2 runs (120 to 163 atoms): 398 to 756 s each on 32 vCPUs (AMD EPYC, Intel Xeon Platinum 8488C).", "r²SCAN+rVV10 single point on a slab in our DFT code, with a search for lower electronic states (120 atoms): 819 s on 16 vCPUs (Intel Xeon).", "optB88-vdW single point on a slab in our DFT code, with a search for lower electronic states (120 atoms): 275 s on 16 vCPUs (Intel Xeon).", "RPBE single point on a slab in our DFT code, with a search for lower electronic states (120 atoms): 143 s on 16 vCPUs (Intel Xeon).", "rev-vdW-DF2 relaxation of a held top in our DFT code, with the learned potential PET-MAD choosing the steps, 2 runs (163 atoms): 1,018 to 1,660 s each on 16 vCPUs (AMD EPYC 9755, Intel Xeon).", "r²SCAN+rVV10 single point on a slab in our DFT code, with a search for lower electronic states (163 atoms): 751 s on 32 vCPUs (Intel Xeon 6975P-C).", "optB88-vdW single point on a slab in our DFT code, with a search for lower electronic states (163 atoms): 683 s on 32 vCPUs (Intel Xeon Platinum 8488C).", "RPBE single point on a slab in our DFT code, with a search for lower electronic states (163 atoms): 656 s on 32 vCPUs (AMD EPYC 9755).", "rev-vdW-DF2 force constants of an adsorbate by finite differences in our DFT code, 8 runs (163 atoms): 4,530 to 10,517 s each on 16 vCPUs (AMD EPYC 9755, Intel Xeon 6975P-C)."]}